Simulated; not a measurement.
{"formula": "K2NaErBr6", "space_group": "P2_1/c", "property": "orbital make-up of the electronic states", "method": {"name": "r²SCAN+rVV10, with Löwdin's projections of the states", "program": "our DFT code", "known_error": "In our tests on 61 crystals, our DFT code and VASP agreed within 0.05 eV on a centre and 1 point on a share nine times in ten, but another choice of orbitals often changes a share by 10 to 60% of itself, and typically moves a centre by 0.1 eV, or by 0.3 for an early metal's d and 0.7 for a metal's p."}, "notes": ["Our DFT code projects the states on free atoms' orbitals, made orthogonal by Löwdin's method, and our own script averages over energy, so counts and shares are approximate.", "A shell's centre is the mean energy of the middle 80% of its filled states, over all its element's atoms, and its marks are the means around their 10% and 90% points. Its count includes its share of the bonds, so a formally empty shell has one too.", "Energies are from the valence-band top, and states are counted down to −17 eV. A shell may have gaps between its marks, so its centre is a mean and needn't be a level. Weight in a distant band can pull a mark far out, and the centre too.", "The shares of the highest filled and the lowest empty state are means over any states that are degenerate with them. Those within 0.3 eV can differ, since a flatter band nearby can outweigh that state.", "The rest of the states lies in shells that aren't named, such as most elements' outer s, or in no orbital, as between the atoms. Most metals' empty p shells aren't projected on, so their neighbours' counts and shares take in part of that weight.", "The d shell of Er is wide enough to take in part of the neighbours' states, so its weight in the filled states can be too high.", "These states are calculated without spin–orbit coupling, which would split Br 4p.", "The remaining notes are on the crystal's structure and ground state.", "Er is calculated as trivalent, with its 4f electrons held in the core, so their moment and levels are left out. Its PAW file is pslibrary's, regenerated with an added f projector that was set by agreement with VASP.", "The gap in r²SCAN+rVV10 is usually too narrow, but the 4f levels that are left out, above all Pr's and Tb's, can really lie inside a wide gap, and make the real one narrower still."], "structure": {"cell": {"a": 7.385, "b": 7.944, "c": 12.977, "beta": 123.92}, "sites": [["K", "4e", 0.2171, 0.0862, 0.7495], ["Na", "2a", 0, 0, 0], ["Er", "2d", 0.5, 0, 0.5], ["Br", "4e", 0.1408, 0.1843, 0.448], ["Br", "4e", 0.2698, 0.7025, 0.4472], ["Br", "4e", 0.3638, 0.0252, 0.2553]], "relaxed_in": "r²SCAN+rVV10", "starting_structure": "a calculated one from the Alexandria database"}, "values": {"filled_shells": {"K 3p": {"electrons_per_atom": 6.0, "centre_eV": -11.56, "lower_mark_eV": -11.6, "upper_mark_eV": -11.5}, "Er 5d": {"electrons_per_atom": 1.7, "centre_eV": null, "lower_mark_eV": null, "upper_mark_eV": -1.0}, "Br 4p": {"electrons_per_atom": 5.6, "centre_eV": -0.94, "lower_mark_eV": -2.0, "upper_mark_eV": -0.1}}, "shares_within_0.3_eV_of_the_valence_band_top_percent": {"Br 4p": 99, "the rest": 1}, "shares_within_0.3_eV_of_the_conduction_band_bottom_percent": {"Er 5d": 79, "Br 4p": 10, "the rest": 11}, "shares_of_the_highest_filled_state_percent": {"Br 4p": 99, "the rest": 1}, "shares_of_the_lowest_empty_state_percent": {"Er 5d": 76, "Br 4p": 7, "the rest": 17}}, "ground_state": {"method": "r²SCAN+rVV10", "program": "our DFT code", "energy_above_hull_meV_per_atom": 0, "magnetic_order_without_4f_moments": "none"}, "notes_on_the_results": {"notes": ["Part of Er 5d lies far down, among the s bands, which pull its lower mark down to −13.1 eV, and can pull its centre too, which comes out at −2.78 eV, so neither is given as a value.", "The highest energy at which K 3p holds most of the states is −11.47 eV, and the next band begins 8.70 eV above that."]}, "run_times": {"this_property": ["Our DFT code, r²SCAN+rVV10 single point with density of states (20 atoms, 48 k-points, 336-point k-mesh for the density of states): 2.2 min on 16 vCPUs (Intel Xeon)."]}}